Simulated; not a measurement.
{"fragment": "AlH(CH3)2", "formula": "AlC2H7", "face": "θ-CuAl₂(101)", "about": "Part of a network of reactions for the thermal atomic layer deposition of CuAl2 on itself. The slab was cut from the crystal at rev-vdW-DF2's lattice (a = 6.044, c = 4.870 Å), and is 6.3 Å thick, with its lowest 42% of atoms held and Al and Cu outermost. In rev-vdW-DF2 its surface energy is 20% above that of the lowest face that was tried, (001), at chemical potentials midway between those of the film's equilibria with its two neighbouring solids. In rev-vdW-DF2's tests of this slab with Cl, CO and an adatom, a finer k-mesh than the energies' moved an energy of adsorption by up to 0.03 eV (2.5%), a wider cell (where the site was the same) by 0.01 eV (1.1%), and more held layers by 0.11 eV (10.4%), where the percentages are of those energies' mean size. By rev-vdW-DF2's static energies this ending would take up more Al even at the film's Al-poor limit, so a lone fragment here binds to a face that would probably be partly covered. The film is taken to be this form of the crystal, though it may grow in another, or be amorphous.", "method": "Plane-wave PAW DFT. rev-vdW-DF2 made the structures and vibrations, from starts that learned potentials proposed, and r²SCAN+rVV10, optB88-vdW and RPBE are single points on those structures. optB88-vdW is close kin to rev-vdW-DF2, so their agreement shows little, and RPBE has no dispersion, so it binds large fragments too weakly. A star marks what is adsorbed. Each fragment is alone in its cell on a clean face, where a film that grows is crowded and rough. Energies are electronic, with no zero-point energy unless they say so. The slab is Al48Cu24, with its lowest 30 atoms held, in a cell of 1.41 nm² by 25 Å, with a dipole correction. Its k-mesh is 2×2 shifted for structures and 3×3 shifted for energies, which are extrapolated from a Gaussian smearing of 0.2 eV. Each energy had a search for lower electronic states. rev-vdW-DF2's also tested for a magnet, and the other methods have spin only where it found one. Free molecules and solids were relaxed in rev-vdW-DF2 too, in cells and meshes of their own, and each method has one cutoff for them and the slab. Atoms count as bonded within 1.22 times the sum of their covalent radii plus 0.1 Å, and hollows of different stacking aren't told apart. Wavenumbers are with the slab held still, so by the reduced mass the stretch of a bond to one of its atoms is too low, by up to about half where that atom is much the lighter.", "search": "The learned potential PET-MAD relaxed 112 starts, which were made by bringing the free molecule down onto the face, and as that could put its centre on the slab, 48 more that were docked. It then tried 64 changes to the lowest. Another learned potential relaxed 144 more starts. DFT relaxed 5 of the proposed structures.", "known_errors": ["Against 9 binding energies of H, O and small molecules on Ru, Rh and Ir, derived from measurements, the mean absolute error was 0.33 eV (29% of the mean size) in rev-vdW-DF2, 0.49 (43%) in r²SCAN+rVV10, 0.33 (29%) in optB88-vdW and 0.29 (25%) in RPBE. In rev-vdW-DF2, all of them were too strong. RPBE's error is mostly that of NH₃ and two alkanes, which it binds too weakly or not at all. In rev-vdW-DF2, 7 differences between them of over 0.2 eV (0.61 on average) were 25% off, and 100% had the right sign. So rev-vdW-DF2 missed our pass mark (0.2 eV and 25%, with differences under 50% off and 85% right in sign). Trends between faces are barely tested. No measured case had a halogen, a precursor or a large ligand, or was on Mo or a compound.", "In all 26 whole reactions that were checked against tabulated enthalpies (of metal halides, carbonyls and RuO₄), all four methods put the way from the gaseous precursor to the film too far uphill, by a mean 1.6 to 1.9 eV a molecule (47% to 57% of the mean size). Their spread doesn't show this error, and how it's shared among the steps is unknown.", "A random 75 early fragments were searched again, about three times as hard and from another seed. In rev-vdW-DF2 that found a state over 0.1 eV lower (3% of a mean formation energy) in 6 of them, by at most 0.8 eV. The larger ones among them had had about 50 to 65 starts on PET-MAD, where later ones have 112."], "first_starts_that_became_something_else_on_PET-MAD": {"Al(CH3)2* + H*": 20, "AlH(CH3)* + CH3*": 1}, "adsorption_energy_eV": {"reaction": "AlH(CH3)2(g) → AlH(CH3)2*", "rev-vdW-DF2": -1.37, "r²SCAN+rVV10": -1.66, "optB88-vdW": -1.39, "RPBE": -0.76, "range": "0.90 eV, 69% of their mean size (0.29 eV without RPBE)", "signs": "agree"}, "formation_energy_eV": {"reaction": "Al(solid) + 2 CH4(g) → AlH(CH3)2* + 0.5 H2(g)", "rev-vdW-DF2": 0.42, "r²SCAN+rVV10": 0.3, "optB88-vdW": 0.22, "RPBE": 1.06, "range": "0.84 eV, 168% of their mean size (0.20 eV without RPBE)", "signs": "agree"}, "desorption": {"about": "Whole, by detailed balance with an ideal gas, assuming that every collision sticks with no barrier, on 15 sites a nm². It may react sooner. The adsorbate's atoms vibrate harmonically on a rigid slab, with imaginary modes and those under 50 cm⁻¹ raised to that, which understates the entropy of what is loosely bound.", "°C": [200, 300, 400], "rev-vdW-DF2_zero_point_change_on_adsorbing_eV": 0.04, "free_energy_of_adsorption_at_10_Pa_eV": {"rev-vdW-DF2": [-0.09, 0.17, 0.42], "r²SCAN+rVV10": [-0.38, -0.12, 0.13], "optB88-vdW": [-0.11, 0.15, 0.4], "RPBE": [0.52, 0.78, 1.03]}, "log10_rate_constant_per_s": {"rev-vdW-DF2": [3.1, 5.5, 7.1], "r²SCAN+rVV10": [0.0, 2.9, 4.9], "optB88-vdW": [2.9, 5.3, 6.9], "RPBE": [9.6, 10.8, 11.7], "range": [9.6, 7.9, 6.8], "range_without_RPBE": [3.1, 2.6, 2.2]}}, "in_rev-vdW-DF2": {"bonded": "Al to 1 Al and 1 Cu; H to 1 Al", "bonds_to_the_slab_Å": {"Al1–Cu(s)": [2.51], "Al1–Al(s)": [2.75], "H10–Al(s)": [1.7]}, "own_bonds_Å": {"Al1–C2": 1.97, "Al1–C6": 1.98, "Al1–H10": 1.88}, "bader_charge_e": -0.15, "bader_charges_e": {"Al1": 2.11, "C2": -0.7, "C6": -0.71}, "work_function_eV": {"clean": 4.6, "with_it": 4.61}, "d_band_centre_of_the_bonded_atoms_when_clean_eV": -3.3, "largest_move_of_a_slab_atom_Å": 0.13, "wavenumbers_cm-1": "39 47 68 91 103 121 142 156 221 503 545 586 633 642 665 699 912 1166 1172 1390 1392 1396 1398 1424 2918 2918 2992 2993 2996 2996", "poses_and_their_eV_above_it_on_the_structures_mesh": [["Al to 1 Al and 1 Cu; H to 1 Al", 0.0], ["Al to 1 Al and 1 Cu; H to 1 Al and 1 Cu", 0.04], ["Al to 1 Al and 1 Cu; H to 1 Al", 0.12], ["Al to 2 Al and 1 Cu; C to 1 Al; H to 1 Al", 0.3]], "structure_Å": "Al1 0.00 0.00 2.04; C2 -1.46 -0.91 3.01; H3 -1.85 -1.79 2.48; H4 -2.31 -0.22 3.16; H5 -1.11 -1.24 4.00; C6 1.28 1.20 2.94; H7 2.26 1.25 2.43; H8 0.89 2.23 3.00; H9 1.46 0.85 3.97; H10 1.14 -1.43 1.57; Cu(s) -0.63 0.46 -0.34; Al(s) 0.98 -1.38 -0.12"}, "run_times": ["a search for a fragment's poses with the learned potential PET-MAD (82 atoms): 852 s on 16 vCPUs (Intel Xeon).", "relaxations with a learned potential, and not DFT (82 atoms): 35 s on one shared H100.", "rev-vdW-DF2 relaxation of a slab, 6 runs (72 to 82 atoms): 53 to 491 s each on 16 vCPUs (AMD EPYC, Intel Xeon).", "rev-vdW-DF2 single point on a slab, with a search for lower electronic states, 3 runs (72 to 82 atoms): 18 to 312 s each on 16 vCPUs (AMD EPYC, Intel Xeon).", "r²SCAN+rVV10 single point on a slab, with a search for lower electronic states, 2 runs (72 to 82 atoms): 145 to 322 s each on 16 vCPUs (AMD EPYC, Intel Xeon).", "optB88-vdW single point on a slab, with a search for lower electronic states, 2 runs (72 to 82 atoms): 32 to 91 s each on 16 vCPUs (AMD EPYC, Intel Xeon).", "RPBE single point on a slab, with a search for lower electronic states, 2 runs (72 to 82 atoms): 27 to 33 s each on 16 vCPUs (AMD EPYC).", "rev-vdW-DF2 force constants of an adsorbate by finite differences in the DFT code, 2 runs (82 atoms): 337 to 655 s each on 16 vCPUs (AMD EPYC, Intel Xeon)."]}